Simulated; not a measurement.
{"formula": "CaMn3N3", "space_group": "P2_1/m", "property": "magnetic moments under pressure", "method": {"name": "r²SCAN, from cells of slightly less and more volume with the shape and atoms relaxed, at 0 K", "program": "dft", "known_error": "In our tests of r²SCAN on three strongly magnetic metals, the net moment's fall with pressure was within 12% of the measured one in two of them, but three times too small in YFe₂, and in 29 crystals whose d ln m/d ln V was 1 or more, another meta-GGA found no magnetic order in half, and typically differed by a factor of two in the rest."}, "notes": ["r²SCAN can give V, Cr or Mn moments that are too large, or that the real metal lacks, and may then make it far too soft. In one test, on ten metals in which a third or more of the atoms were of those elements and had at least 1 μB, three bulk moduli were 24 to 43% below the measured ones, and the rest within 18%.", "The remaining notes are on the crystal's structure and ground state.", "r²SCAN can give a metal moments that are too large, or that the real one lacks, and can choose the wrong order.", "r²SCAN's large moments on Mn made several metals' volumes over 5% too large in our tests."], "caution": "The crystal's structure or ground state is in some doubt; see the notes after the results.", "values": {"log_moment_slope_with_log_volume": 0.8, "hydrostatic_bulk_modulus_GPa": 101}, "structure": {"cell": {"a": 7.544, "b": 3.078, "c": 7.935, "beta": 118.48}, "sites": [["Ca", "2e", 0.1029, 0.25, 0.3735], ["Mn", "2e", 0.3195, 0.25, 0.8379], ["Mn", "2e", 0.507, 0.25, 0.3501], ["Mn", "2e", 0.8192, 0.25, 0.9341], ["N", "2e", 0.0867, 0.25, 0.8976], ["N", "2e", 0.6507, 0.25, 0.6527], ["N", "2e", 0.7608, 0.25, 0.3403]], "relaxed_in": "r²SCAN", "starting_structure": "a calculated one from the Alexandria database"}, "ground_state": {"method": "r²SCAN", "program": "dft", "energy_above_hull_meV_per_atom": 0, "magnetic_order": "antiferromagnetic"}, "notes_on_the_results": {"notes": ["With 2% less and more volume (steps of 0.02 in ln V), and the shape and atoms relaxed, in the same magnetic order, the pressure changes by +2.14 and −1.91 GPa, which is a bulk modulus of 101 GPa. Each 1% of volume changes a by 0.32%, b by 0.35% and c by 0.33%, and the angles too.", "The integral of the spin density's size, which is 1.62 μB per atom, changes by −1.64% when squeezed and by +1.58% when stretched, so d ln m/d ln V is 0.80.", "The remaining notes are on the crystal's structure and ground state.", "The crystal's relaxation moved far from the starting structure.", "Without a U, r²SCAN may turn an insulating nitride with moments into a metal: in our tests HSE06 opened a gap of over 0.3 eV in 12 of 40 such metals."]}, "run_times": {"this_property": ["r²SCAN relaxation in a fixed cell, 9 runs (14 atoms, 572 k-points, spin-polarised): from 39 s (3 steps) to 4.7 min (5 steps) on 16 vCPUs, summing to 23 min."]}}